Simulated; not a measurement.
{"formula": "CaW2B6", "space_group": "Immm", "property": "orbital make-up of the electronic states", "method": {"name": "r²SCAN, with Löwdin's projections of the states", "program": "our DFT code", "known_error": "In our tests on 61 crystals, our DFT code and VASP agreed within 0.05 eV on a centre and 1 point on a share nine times in ten, but another choice of orbitals often changes a share by 10 to 60% of itself, and typically moves a centre by 0.1 eV, or by 0.3 for an early metal's d and 0.7 for a metal's p."}, "notes": ["Our DFT code projects the states on free atoms' orbitals, made orthogonal by Löwdin's method, and our own script averages over energy, so counts and shares are approximate.", "A shell's centre is the mean energy of the middle 80% of its filled states, over all its element's atoms, and its marks are the means around their 10% and 90% points. Its count includes its share of the bonds, so a formally empty shell has one too.", "Energies are from the Fermi level, and states are counted down to −17 eV. A shell may have gaps between its marks, so its centre is a mean and needn't be a level. Weight in a distant band can pull a mark far out, and the centre too.", "Densities of states are of both spins, and are converged to about 5%, except beside narrow peaks and in dips. Those at the Fermi level are averaged over about 0.1 eV, so beside a steep edge they take in its tail.", "The rest of the states lies in shells that aren't named, such as most elements' outer s, or in no orbital, as between the atoms. Most metals' empty p shells aren't projected on, so their neighbours' counts and shares take in part of that weight.", "The empty d shell of Ca is projected on for the shares, and not for the counts.", "The d shell of Ca is wide enough to take in part of the neighbours' states, so its weight at the Fermi level can be too high.", "These states are calculated without spin–orbit coupling, which would split W 5d."], "values": {"filled_shells": {"W 5d": {"electrons_per_atom": 4.8, "centre_eV": -3.94, "lower_mark_eV": -8.8, "upper_mark_eV": -0.9}, "B 2p": {"electrons_per_atom": 2.6, "centre_eV": -4.84, "lower_mark_eV": -9.6, "upper_mark_eV": -1.5}}, "states_at_the_fermi_level_per_eV_per_atom": 0.29, "mean_states_per_eV_per_atom_in_ranges_from_the_fermi_level": {"−1.5 to 0 eV": 0.23, "−0.3 to 0 eV": 0.32, "0 to 0.3 eV": 0.25, "0 to 1.5 eV": 0.22}, "shares_at_the_fermi_level_percent": {"W 5d": 49, "B 2p": 39, "Ca 3d": 5, "the rest": 7}, "states_at_the_fermi_level_per_eV_per_atom_of_its_element": {"Ca 3d": 0.14, "W 5d": 0.63, "B 2p": 0.17}}, "structure": {"cell": {"a": 3.09, "b": 7.107, "c": 8.516}, "sites": [["Ca", "2a", 0, 0, 0], ["W", "4j", 0.5, 0, 0.3468], ["B", "4h", 0, 0.1731, 0.5], ["B", "8l", 0, 0.2397, 0.3059]], "relaxed_in": "r²SCAN", "starting_structure": "a calculated one, made by putting other elements into a structure from the Materials Project or the Crystallography Open Database and relaxing it with the learned potential PET-OMat"}, "ground_state": {"method": "r²SCAN", "program": "our DFT code", "energy_above_hull_meV_per_atom": 42, "magnetic_order": "none"}, "notes_on_the_results": {"notes": ["Within 1.5 eV of the Fermi level the density of states, per eV and atom and averaged over about 0.1 eV, is highest (0.36) at +1.45 eV. Within 1.5 eV of the Fermi level it is lowest (0.16) at +0.90 eV."]}, "run_times": {"this_property": ["Our DFT code, r²SCAN single point with density of states, 2 runs (9 atoms, 12×12×12 k-mesh, 23×23×23 k-mesh for the density of states): 34 to 35 s each on 16 vCPUs (AMD EPYC).", "Of these, the runs added for the analysis of the shells (methods run: r²SCAN) used 9.3 vCPU-minutes.", "Of these, the runs added for the analysis of the Fermi level (methods run: r²SCAN) used 9.1 vCPU-minutes.", "A calculation may also rest on runs that weren't added for it."]}}